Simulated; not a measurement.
{"formula": "SrAs", "space_group": "P-62m", "property": "point defect", "of": {"defect": "As vacancy", "site": ["As", "4h", "1/3", "2/3", 0.2076]}, "method": {"name": "r²SCAN+rVV10 supercell at one k-point, searched from several starting structures in PBEsol, corrected for its size, and set against HSE06's band edges", "program": "VASP 6.6.1, with our DFT code for the band edges and the permittivity, and pydefect 0.10.1 for the correction", "known_error": "This sort of defect wasn't checked systematically, but donors' levels deeper than 0.1 eV were 0.4 eV from measured ones on average, and anion vacancies' 0.6 eV; formation energies were 0.5 eV off for Schottky and Frenkel pairs, nearly all in halides, and a like calculation of neutral oxygen vacancies was 0.8 eV off."}, "caution": "Some of these results are doubtful; see the notes after them.", "structure": {"cell": {"a": 8.268, "c": 6.188}, "sites": [["Sr", "3f", 0.3116, 0, 0], ["Sr", "3g", 0.646, 0, 0.5], ["As", "2e", 0, 0, 0.298], ["As", "4h", "1/3", "2/3", 0.2076]], "relaxed_in": "r²SCAN+rVV10", "starting_structure": "a calculated one from the Materials Project"}, "values": {"host_band_gap_eV": 0.65, "stable_charges": [1, 0], "further_charges_may_be_stable": true, "transition_levels": [{"charges": "+1/0", "above_valence_band_eV": null, "below_conduction_band_eV": null}], "formation_energy_with_fermi_level_at_valence_band_top_eV": {"+1": 0.39, "0": null}, "formation_energy_with_fermi_level_in_mid_gap_eV": 0.72, "growth_for_these_energies": {"favours_the_defect": "most", "chemical_potentials_from_elements_at_0_K_eV": {"As": -0.72}, "in_equilibrium_with": ["solid Sr₅As₄ (structure by analogy)"]}, "opposite_growth": {"chemical_potentials_from_elements_at_0_K_eV": {"As": -0.36}, "in_equilibrium_with": ["solid Sr₃As₄ from the Materials Project"], "adds_to_formation_energy_eV": 0.36}}, "ground_state": {"method": "r²SCAN+rVV10", "program": "our DFT code", "energy_above_hull_meV_per_atom": 0, "magnetic_order": "none"}, "notes_on_the_results": {"notes": ["Charges from +3 to −1 were calculated, in a supercell of 48 atoms whose images lie 10.3 Å apart. There, at one mean-value k-point, away from Γ, VASP relaxed eight defect structures with PBEsol, and then, with r²SCAN+rVV10, the best at each charge that the defect held. A relaxation stops, often at its first step in the second functional, once it is predicted to gain under 4 meV more in the first or 8 meV in the second, and that gain is counted. One that runs out of steps may have up to 50 meV left. The size correction (after Kumagai and Oba) uses a static permittivity of 9.4 to 15.6 by axis. Of two sites it is on the one that is lowest at a charge of +1, by 0.06 eV in PBEsol. Its other charges were started only there, and on another site its levels may differ.", "Aligned by the mean electrostatic potential, HSE06's valence-band top lies 0.21 eV below r²SCAN+rVV10's, and its conduction-band bottom 0.15 eV above r²SCAN+rVV10's, whose gap is 0.30 eV with the supercell's settings. Unless it is said below, a deep level stays put while those edges move, so its depth changes by that edge's shift.", "The level (+1/0) isn't settled: at a charge of 0, not every starting structure settled in the search for a distortion that traps its electron. It isn't known whether the defect can turn negative.", "At a charge of +1, its nearest As (at first 2.57 Å away) moves by under 0.05 Å on average, and its 3 nearest Sr (at first 3.13 Å away) move about 0.05 Å outwards.", "These further numbers aren't settled. At a charge of 0 the search for a trapped electron found one that is bound by 0.37 eV, but its level reached the gap's other edge, where this method can't follow it. With a calculated band mass of 0.23 free-electron masses, a hydrogen-like model would bind the electron at a charge of 0 by roughly 0.025 eV.", "These numbers aren't settled, and are only for information. With the Fermi level at the valence-band top, the formation energy came out at 1.02 eV or less at a charge of 0. A bound isn't a run's energy, but that of the next charge with a weakly bound carrier added.", "The remaining notes are on the crystal's structure and ground state.", "In r²SCAN+rVV10, a gap as narrow as this crystal's is often half the real one, or less."]}, "run_times": {"this_property": ["Our DFT code, r²SCAN single point, 2 runs (12 atoms): 14 s (36 k-points) and 22 s (150 k-points) on 4 vCPUs (AMD EPYC).", "Our DFT code, r²SCAN single point with band energies (12 atoms, 80 k-points, bands at 64 k-points): 15 s on 16 vCPUs (AMD EPYC).", "Our DFT code, r²SCAN single point with band energies, 3 runs (12 atoms, 80 k-points): from 16 s (bands at 6 k-points) to 21 s (bands at 12 k-points) on 4 vCPUs (AMD EPYC), summing to 54 s.", "Our DFT code, HSE06 single point with band energies (12 atoms, 80 k-points, bands at 1 k-point): 72 s on 16 vCPUs (AMD EPYC).", "Our DFT code, r²SCAN DFPT Γ-point phonons, permittivity and Born charges with their ground state (12 atoms, 80 k-points, 252-point k-mesh for the density and further k-points of its own for the field's response): 2.8 min on 16 vCPUs (AMD EPYC).", "pydefect, finite-size charge corrections, 16 runs: 2 to 3 s each on 4 vCPUs, summing to 38 s.", "Its runs, timed or not, include those on the perfect crystal, and any on an element, but not those behind its hull of competing phases."]}}